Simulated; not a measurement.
{"series": "on several surfaces: ZrCp(NMe₂)₃ dissociates at its bond to NMe₂", "what_changes": "the surface", "about": "These values are gathered from the members' own records, and the series may have further members that aren't given here. A pair of members is compared in the methods that have both. The methods disagree on it if two put it in opposite orders, each by more than any stated margin, and it's otherwise too close to tell if one is within that margin. Signs are counted likewise. A percentage is null where the mean size is within the margin. Agreement between methods doesn't show that they're right.", "quantities": [{"quantity": "the barrier from the lowest earlier minimum on the surface to the saddle, in eV", "methods_and_checks": [{"for": ["bare Si(100), with buckled dimers (p(2×2))", "bare amorphous InGaZnO₄", "bare anatase TiO₂(101)", "bare monoclinic ZrO₂(-111)", "bare α-Al₂O₃(0001)", "bare β-Si₃N₄(0001)"], "about": "Plane-wave PAW DFT on slabs in VASP 6.6.1, with no zero-point terms. A learned potential proposed the structures, r²SCAN+rVV10 converged them, and any other method is a single point on those. This sort of step missed our check against measurements. Against 2 measured activation energies of water's and methanol's sticking on Si(001), with zero-point terms added, r²SCAN+rVV10 was off by 0.45 eV on average (123% of their mean size), and too low in each. On the same structures the error was 0.27 eV (74%) in HSE06-D3(BJ), 0.33 eV (92%) in rev-vdW-DF2, 0.15 eV (40%) in RPBE. An apparent activation energy of sticking is only a rough measure of the saddle's energy from the gas. No precursor was checked. These checks, and any counts of repeated searches, are from calculations in our DFT code, another code. On our DFT code's structures for 81 cases, VASP's barriers and energies differed from that code's by a mean 0.016 eV in r²SCAN+rVV10 (1.4% of their mean size), by 0.009 eV or less in HSE06-D3(BJ) and RPBE (under 1%), and by 0.031 eV in rev-vdW-DF2 (3%). In the 38 quickest of 64 cases that were repeated whole, r²SCAN+rVV10's values differed by a median 0.013 eV (1%). But three of those searches ended with another path or site, and had values up to fourfold, or 1.5 eV, apart. RPBE has no dispersion term, so can put a state that dispersion binds, as it does a large adsorbed molecule, far too high. The methods' agreement is therefore also counted without it."}, {"for": ["bare α-quartz SiO₂(0001), closed by siloxane bridges"], "about": "Plane-wave PAW DFT on slabs in VASP 6.6.1, with no zero-point terms. A learned potential proposed the structures, r²SCAN+rVV10 converged them, and any other method is a single point on those. This sort of step missed our check against measurements. Against 2 measured activation energies of water's and methanol's sticking on Si(001), with zero-point terms added, r²SCAN+rVV10 was off by 0.45 eV on average (123% of their mean size), and too low in each. On the same structures the error was 0.27 eV (74%) in HSE06-D3(BJ), 0.33 eV (92%) in rev-vdW-DF2, 0.15 eV (40%) in RPBE. An apparent activation energy of sticking is only a rough measure of the saddle's energy from the gas. No precursor was checked. These checks, and any counts of repeated searches, are from calculations in our DFT code, another code. On our DFT code's structures for 81 cases, VASP's barriers and energies differed from that code's by a mean 0.016 eV in r²SCAN+rVV10 (1.4% of their mean size), by 0.009 eV or less in HSE06-D3(BJ) and RPBE (under 1%), and by 0.031 eV in rev-vdW-DF2 (3%). In the 38 quickest of 64 cases that were repeated whole, r²SCAN+rVV10's values differed by a median 0.013 eV (1%). But three of those searches ended with another path or site, and had values up to fourfold, or 1.5 eV, apart. RPBE has no dispersion term, so can put a state that dispersion binds, as it does a large adsorbed molecule, far too high. The methods' agreement is therefore also counted without it. A value “on a cluster” is a hybrid's on the slab, corrected to the named method on a cluster that is cut from it, and so isn't independent of that hybrid's."}], "members": [{"member": "bare Si(100), with buckled dimers (p(2×2))", "note": "Its own record lists a doubt.", "r²SCAN+rVV10": 0.45, "HSE06-D3(BJ)": 0.4, "rev-vdW-DF2": 0.46, "RPBE": 0.47}, {"member": "bare amorphous InGaZnO₄", "note": "No path was found."}, {"member": "bare anatase TiO₂(101)", "note": "Only a later part of the step has a saddle."}, {"member": "bare monoclinic ZrO₂(-111)", "note": "Its value was withheld."}, {"member": "bare α-Al₂O₃(0001)", "note": "Its own record lists a doubt. Its saddle is very loose, or another motion's.", "r²SCAN+rVV10": 0.7, "HSE06-D3(BJ)": 0.73, "rev-vdW-DF2": 0.61, "RPBE": 0.58}, {"member": "bare α-quartz SiO₂(0001), closed by siloxane bridges", "note": "Its own record lists a doubt. Its saddle is very loose, or another motion's.", "r²SCAN+rVV10": 2.96, "HSE06-D3(BJ)": 2.97, "rev-vdW-DF2": 2.8, "RPBE": 3.92, "ωB97M-V on a cluster": 2.81}, {"member": "bare β-Si₃N₄(0001)", "r²SCAN+rVV10": 1.22, "HSE06-D3(BJ)": 1.22, "rev-vdW-DF2": 1.16, "RPBE": 1.13}], "agreement": {"margin": 0.03, "all methods but RPBE and ωB97M-V on a cluster": {"on_each_member's_sign": {"agree": 4, "disagree": 0}, "on_each_pair's_order": {"agree": 6, "disagree": 0}}, "all methods": {"on_each_member's_sign": {"agree": 4, "disagree": 0}, "on_each_pair's_order": {"agree": 6, "disagree": 0}}, "HSE06-D3(BJ) against r²SCAN+rVV10": {"on_each_member's_sign": {"agree": 4, "disagree": 0}, "on_each_pair's_order": {"agree": 6, "disagree": 0}, "mean_difference": -0.0025, "mean_absolute_difference_as_percent_of_the_mean_size": 1.7, "mean_absolute_difference_in_changes_between_members_as_percent_of_their_mean_size": 3.1}, "rev-vdW-DF2 against r²SCAN+rVV10": {"on_each_member's_sign": {"agree": 4, "disagree": 0}, "on_each_pair's_order": {"agree": 6, "disagree": 0}, "mean_difference": -0.075, "mean_absolute_difference_as_percent_of_the_mean_size": 6.0, "mean_absolute_difference_in_changes_between_members_as_percent_of_their_mean_size": 6.7}, "RPBE against r²SCAN+rVV10": {"on_each_member's_sign": {"agree": 4, "disagree": 0}, "on_each_pair's_order": {"agree": 6, "disagree": 0}, "mean_difference": 0.192, "mean_absolute_difference_as_percent_of_the_mean_size": 22.3, "mean_absolute_difference_in_changes_between_members_as_percent_of_their_mean_size": 41.6}}}, {"quantity": "the largest rise on the whole way from the reactants to the products, any desorption included, in eV", "methods_and_checks": [{"for": ["bare Si(100), with buckled dimers (p(2×2))", "bare amorphous InGaZnO₄", "bare anatase TiO₂(101)", "bare monoclinic ZrO₂(-111)", "bare α-Al₂O₃(0001)", "bare β-Si₃N₄(0001)"], "about": "Plane-wave PAW DFT on slabs in VASP 6.6.1, with no zero-point terms. A learned potential proposed the structures, r²SCAN+rVV10 converged them, and any other method is a single point on those. This sort of step missed our check against measurements. Against 2 measured activation energies of water's and methanol's sticking on Si(001), with zero-point terms added, r²SCAN+rVV10 was off by 0.45 eV on average (123% of their mean size), and too low in each. On the same structures the error was 0.27 eV (74%) in HSE06-D3(BJ), 0.33 eV (92%) in rev-vdW-DF2, 0.15 eV (40%) in RPBE. An apparent activation energy of sticking is only a rough measure of the saddle's energy from the gas. No precursor was checked. These checks, and any counts of repeated searches, are from calculations in our DFT code, another code. On our DFT code's structures for 81 cases, VASP's barriers and energies differed from that code's by a mean 0.016 eV in r²SCAN+rVV10 (1.4% of their mean size), by 0.009 eV or less in HSE06-D3(BJ) and RPBE (under 1%), and by 0.031 eV in rev-vdW-DF2 (3%). In the 38 quickest of 64 cases that were repeated whole, r²SCAN+rVV10's values differed by a median 0.013 eV (1%). But three of those searches ended with another path or site, and had values up to fourfold, or 1.5 eV, apart. RPBE has no dispersion term, so can put a state that dispersion binds, as it does a large adsorbed molecule, far too high. The methods' agreement is therefore also counted without it."}, {"for": ["bare α-quartz SiO₂(0001), closed by siloxane bridges"], "about": "Plane-wave PAW DFT on slabs in VASP 6.6.1, with no zero-point terms. A learned potential proposed the structures, r²SCAN+rVV10 converged them, and any other method is a single point on those. This sort of step missed our check against measurements. Against 2 measured activation energies of water's and methanol's sticking on Si(001), with zero-point terms added, r²SCAN+rVV10 was off by 0.45 eV on average (123% of their mean size), and too low in each. On the same structures the error was 0.27 eV (74%) in HSE06-D3(BJ), 0.33 eV (92%) in rev-vdW-DF2, 0.15 eV (40%) in RPBE. An apparent activation energy of sticking is only a rough measure of the saddle's energy from the gas. No precursor was checked. These checks, and any counts of repeated searches, are from calculations in our DFT code, another code. On our DFT code's structures for 81 cases, VASP's barriers and energies differed from that code's by a mean 0.016 eV in r²SCAN+rVV10 (1.4% of their mean size), by 0.009 eV or less in HSE06-D3(BJ) and RPBE (under 1%), and by 0.031 eV in rev-vdW-DF2 (3%). In the 38 quickest of 64 cases that were repeated whole, r²SCAN+rVV10's values differed by a median 0.013 eV (1%). But three of those searches ended with another path or site, and had values up to fourfold, or 1.5 eV, apart. RPBE has no dispersion term, so can put a state that dispersion binds, as it does a large adsorbed molecule, far too high. The methods' agreement is therefore also counted without it. A value “on a cluster” is a hybrid's on the slab, corrected to the named method on a cluster that is cut from it, and so isn't independent of that hybrid's."}], "members": [{"member": "bare Si(100), with buckled dimers (p(2×2))", "note": "Its own record lists a doubt.", "r²SCAN+rVV10": 0.45, "HSE06-D3(BJ)": 0.4, "rev-vdW-DF2": 0.46, "RPBE": 0.47}, {"member": "bare amorphous InGaZnO₄", "note": "No path was found."}, {"member": "bare anatase TiO₂(101)", "note": "Only a later part of the step has a saddle."}, {"member": "bare monoclinic ZrO₂(-111)", "note": "Its value was withheld."}, {"member": "bare α-Al₂O₃(0001)", "note": "Its own record lists a doubt. Its saddle is very loose, or another motion's.", "r²SCAN+rVV10": 0.7, "HSE06-D3(BJ)": 0.73, "rev-vdW-DF2": 0.61, "RPBE": 0.58}, {"member": "bare α-quartz SiO₂(0001), closed by siloxane bridges", "note": "Its own record lists a doubt. Its saddle is very loose, or another motion's.", "r²SCAN+rVV10": 2.96, "HSE06-D3(BJ)": 2.97, "rev-vdW-DF2": 2.8, "RPBE": 4.36, "ωB97M-V on a cluster": 2.81}, {"member": "bare β-Si₃N₄(0001)", "r²SCAN+rVV10": 1.22, "HSE06-D3(BJ)": 1.22, "rev-vdW-DF2": 1.16, "RPBE": 1.13}], "agreement": {"margin": 0.03, "all methods but RPBE and ωB97M-V on a cluster": {"on_each_member's_sign": {"agree": 4, "disagree": 0}, "on_each_pair's_order": {"agree": 6, "disagree": 0}}, "all methods": {"on_each_member's_sign": {"agree": 4, "disagree": 0}, "on_each_pair's_order": {"agree": 6, "disagree": 0}}, "HSE06-D3(BJ) against r²SCAN+rVV10": {"on_each_member's_sign": {"agree": 4, "disagree": 0}, "on_each_pair's_order": {"agree": 6, "disagree": 0}, "mean_difference": -0.0025, "mean_absolute_difference_as_percent_of_the_mean_size": 1.7, "mean_absolute_difference_in_changes_between_members_as_percent_of_their_mean_size": 3.1}, "rev-vdW-DF2 against r²SCAN+rVV10": {"on_each_member's_sign": {"agree": 4, "disagree": 0}, "on_each_pair's_order": {"agree": 6, "disagree": 0}, "mean_difference": -0.075, "mean_absolute_difference_as_percent_of_the_mean_size": 6.0, "mean_absolute_difference_in_changes_between_members_as_percent_of_their_mean_size": 6.7}, "RPBE against r²SCAN+rVV10": {"on_each_member's_sign": {"agree": 4, "disagree": 0}, "on_each_pair's_order": {"agree": 6, "disagree": 0}, "mean_difference": 0.303, "mean_absolute_difference_as_percent_of_the_mean_size": 30.6, "mean_absolute_difference_in_changes_between_members_as_percent_of_their_mean_size": 58.0}}}, {"quantity": "the saddle's energy from the gas, in eV", "methods_and_checks": [{"for": ["bare Si(100), with buckled dimers (p(2×2))", "bare amorphous InGaZnO₄", "bare anatase TiO₂(101)", "bare monoclinic ZrO₂(-111)", "bare α-Al₂O₃(0001)", "bare β-Si₃N₄(0001)"], "about": "Plane-wave PAW DFT on slabs in VASP 6.6.1, with no zero-point terms. A learned potential proposed the structures, r²SCAN+rVV10 converged them, and any other method is a single point on those. This sort of step missed our check against measurements. Against 2 measured activation energies of water's and methanol's sticking on Si(001), with zero-point terms added, r²SCAN+rVV10 was off by 0.45 eV on average (123% of their mean size), and too low in each. On the same structures the error was 0.27 eV (74%) in HSE06-D3(BJ), 0.33 eV (92%) in rev-vdW-DF2, 0.15 eV (40%) in RPBE. An apparent activation energy of sticking is only a rough measure of the saddle's energy from the gas. No precursor was checked. These checks, and any counts of repeated searches, are from calculations in our DFT code, another code. On our DFT code's structures for 81 cases, VASP's barriers and energies differed from that code's by a mean 0.016 eV in r²SCAN+rVV10 (1.4% of their mean size), by 0.009 eV or less in HSE06-D3(BJ) and RPBE (under 1%), and by 0.031 eV in rev-vdW-DF2 (3%). In the 38 quickest of 64 cases that were repeated whole, r²SCAN+rVV10's values differed by a median 0.013 eV (1%). But three of those searches ended with another path or site, and had values up to fourfold, or 1.5 eV, apart. RPBE has no dispersion term, so can put a state that dispersion binds, as it does a large adsorbed molecule, far too high. The methods' agreement is therefore also counted without it."}, {"for": ["bare α-quartz SiO₂(0001), closed by siloxane bridges"], "about": "Plane-wave PAW DFT on slabs in VASP 6.6.1, with no zero-point terms. A learned potential proposed the structures, r²SCAN+rVV10 converged them, and any other method is a single point on those. This sort of step missed our check against measurements. Against 2 measured activation energies of water's and methanol's sticking on Si(001), with zero-point terms added, r²SCAN+rVV10 was off by 0.45 eV on average (123% of their mean size), and too low in each. On the same structures the error was 0.27 eV (74%) in HSE06-D3(BJ), 0.33 eV (92%) in rev-vdW-DF2, 0.15 eV (40%) in RPBE. An apparent activation energy of sticking is only a rough measure of the saddle's energy from the gas. No precursor was checked. These checks, and any counts of repeated searches, are from calculations in our DFT code, another code. On our DFT code's structures for 81 cases, VASP's barriers and energies differed from that code's by a mean 0.016 eV in r²SCAN+rVV10 (1.4% of their mean size), by 0.009 eV or less in HSE06-D3(BJ) and RPBE (under 1%), and by 0.031 eV in rev-vdW-DF2 (3%). In the 38 quickest of 64 cases that were repeated whole, r²SCAN+rVV10's values differed by a median 0.013 eV (1%). But three of those searches ended with another path or site, and had values up to fourfold, or 1.5 eV, apart. RPBE has no dispersion term, so can put a state that dispersion binds, as it does a large adsorbed molecule, far too high. The methods' agreement is therefore also counted without it. A value “on a cluster” is a hybrid's on the slab, corrected to the named method on a cluster that is cut from it, and so isn't independent of that hybrid's."}], "members": [{"member": "bare Si(100), with buckled dimers (p(2×2))", "note": "Its own record lists a doubt.", "r²SCAN+rVV10": -3.22, "HSE06-D3(BJ)": -3.43, "rev-vdW-DF2": -2.85, "RPBE": -0.29}, {"member": "bare amorphous InGaZnO₄", "note": "No path was found."}, {"member": "bare anatase TiO₂(101)", "note": "Only a later part of the step has a saddle."}, {"member": "bare monoclinic ZrO₂(-111)", "note": "Its value was withheld."}, {"member": "bare α-Al₂O₃(0001)", "note": "Its own record lists a doubt. Its saddle is very loose, or another motion's.", "r²SCAN+rVV10": -4.4, "HSE06-D3(BJ)": -4.59, "rev-vdW-DF2": -3.91, "RPBE": -0.96}, {"member": "bare α-quartz SiO₂(0001), closed by siloxane bridges", "note": "Its own record lists a doubt. Its saddle is very loose, or another motion's.", "r²SCAN+rVV10": 2.29, "HSE06-D3(BJ)": 2.13, "rev-vdW-DF2": 2.17, "RPBE": 4.36, "ωB97M-V on a cluster": 2.01}, {"member": "bare β-Si₃N₄(0001)", "r²SCAN+rVV10": -5.38, "HSE06-D3(BJ)": -5.74, "rev-vdW-DF2": -4.88, "RPBE": -1.57}], "agreement": {"margin": 0.03, "all methods but RPBE and ωB97M-V on a cluster": {"on_each_member's_sign": {"agree": 4, "disagree": 0}, "on_each_pair's_order": {"agree": 6, "disagree": 0}}, "all methods": {"on_each_member's_sign": {"agree": 4, "disagree": 0}, "on_each_pair's_order": {"agree": 6, "disagree": 0}}, "HSE06-D3(BJ) against r²SCAN+rVV10": {"on_each_member's_sign": {"agree": 4, "disagree": 0}, "on_each_pair's_order": {"agree": 6, "disagree": 0}, "mean_difference": -0.23, "mean_absolute_difference_as_percent_of_the_mean_size": 6.0, "mean_absolute_difference_in_changes_between_members_as_percent_of_their_mean_size": 2.6}, "rev-vdW-DF2 against r²SCAN+rVV10": {"on_each_member's_sign": {"agree": 4, "disagree": 0}, "on_each_pair's_order": {"agree": 6, "disagree": 0}, "mean_difference": 0.31, "mean_absolute_difference_as_percent_of_the_mean_size": 9.7, "mean_absolute_difference_in_changes_between_members_as_percent_of_their_mean_size": 8.2}, "RPBE against r²SCAN+rVV10": {"on_each_member's_sign": {"agree": 4, "disagree": 0}, "on_each_pair's_order": {"agree": 6, "disagree": 0}, "mean_difference": 3.06, "mean_absolute_difference_as_percent_of_the_mean_size": 80.1, "mean_absolute_difference_in_changes_between_members_as_percent_of_their_mean_size": 23.7}}}, {"quantity": "the adsorption energy, in eV", "methods_and_checks": [{"for": ["bare Si(100), with buckled dimers (p(2×2))", "bare amorphous InGaZnO₄", "bare anatase TiO₂(101)", "bare monoclinic ZrO₂(-111)", "bare α-Al₂O₃(0001)", "bare β-Si₃N₄(0001)"], "about": "Plane-wave PAW DFT on slabs in VASP 6.6.1, with no zero-point terms. A learned potential proposed the structures, r²SCAN+rVV10 converged them, and any other method is a single point on those. This sort of step missed our check against measurements. Against 2 measured activation energies of water's and methanol's sticking on Si(001), with zero-point terms added, r²SCAN+rVV10 was off by 0.45 eV on average (123% of their mean size), and too low in each. On the same structures the error was 0.27 eV (74%) in HSE06-D3(BJ), 0.33 eV (92%) in rev-vdW-DF2, 0.15 eV (40%) in RPBE. An apparent activation energy of sticking is only a rough measure of the saddle's energy from the gas. No precursor was checked. These checks, and any counts of repeated searches, are from calculations in our DFT code, another code. On our DFT code's structures for 81 cases, VASP's barriers and energies differed from that code's by a mean 0.016 eV in r²SCAN+rVV10 (1.4% of their mean size), by 0.009 eV or less in HSE06-D3(BJ) and RPBE (under 1%), and by 0.031 eV in rev-vdW-DF2 (3%). In the 38 quickest of 64 cases that were repeated whole, r²SCAN+rVV10's values differed by a median 0.013 eV (1%). But three of those searches ended with another path or site, and had values up to fourfold, or 1.5 eV, apart. RPBE has no dispersion term, so can put a state that dispersion binds, as it does a large adsorbed molecule, far too high. The methods' agreement is therefore also counted without it."}, {"for": ["bare α-quartz SiO₂(0001), closed by siloxane bridges"], "about": "Plane-wave PAW DFT on slabs in VASP 6.6.1, with no zero-point terms. A learned potential proposed the structures, r²SCAN+rVV10 converged them, and any other method is a single point on those. This sort of step missed our check against measurements. Against 2 measured activation energies of water's and methanol's sticking on Si(001), with zero-point terms added, r²SCAN+rVV10 was off by 0.45 eV on average (123% of their mean size), and too low in each. On the same structures the error was 0.27 eV (74%) in HSE06-D3(BJ), 0.33 eV (92%) in rev-vdW-DF2, 0.15 eV (40%) in RPBE. An apparent activation energy of sticking is only a rough measure of the saddle's energy from the gas. No precursor was checked. These checks, and any counts of repeated searches, are from calculations in our DFT code, another code. On our DFT code's structures for 81 cases, VASP's barriers and energies differed from that code's by a mean 0.016 eV in r²SCAN+rVV10 (1.4% of their mean size), by 0.009 eV or less in HSE06-D3(BJ) and RPBE (under 1%), and by 0.031 eV in rev-vdW-DF2 (3%). In the 38 quickest of 64 cases that were repeated whole, r²SCAN+rVV10's values differed by a median 0.013 eV (1%). But three of those searches ended with another path or site, and had values up to fourfold, or 1.5 eV, apart. RPBE has no dispersion term, so can put a state that dispersion binds, as it does a large adsorbed molecule, far too high. The methods' agreement is therefore also counted without it. A value “on a cluster” is a hybrid's on the slab, corrected to the named method on a cluster that is cut from it, and so isn't independent of that hybrid's."}], "members": [{"member": "bare Si(100), with buckled dimers (p(2×2))", "note": "Its own record lists a doubt.", "r²SCAN+rVV10": -3.67, "HSE06-D3(BJ)": -3.84, "rev-vdW-DF2": -3.31, "RPBE": -0.77}, {"member": "bare amorphous InGaZnO₄", "note": "It lies at whichever site of one amorphous patch its own search chose, so a difference from another member can be that of their sites.", "r²SCAN+rVV10": -3.76, "HSE06-D3(BJ)": -3.64, "rev-vdW-DF2": -3.14, "RPBE": -0.33}, {"member": "bare anatase TiO₂(101)", "note": "Its own record lists a doubt. Its path starts with one bond already parted, for which no saddle was located. A deeper minimum, in which a bond had already parted, isn't counted.", "r²SCAN+rVV10": -1.75, "HSE06-D3(BJ)": -1.96, "rev-vdW-DF2": -1.35, "RPBE": 1.14}, {"member": "bare monoclinic ZrO₂(-111)", "note": "Its own record lists a doubt.", "r²SCAN+rVV10": -2.99, "HSE06-D3(BJ)": -3.22, "rev-vdW-DF2": -2.47, "RPBE": 0.96}, {"member": "bare α-Al₂O₃(0001)", "note": "Its own record lists a doubt. In its adsorbed state a ligand has slipped on its centre.", "r²SCAN+rVV10": -5.15, "HSE06-D3(BJ)": -5.42, "rev-vdW-DF2": -4.66, "RPBE": -1.89}, {"member": "bare α-quartz SiO₂(0001), closed by siloxane bridges", "note": "Its own record lists a doubt.", "r²SCAN+rVV10": -0.67, "HSE06-D3(BJ)": -0.84, "rev-vdW-DF2": -0.62, "RPBE": 0.44, "ωB97M-V on a cluster": -0.81}, {"member": "bare β-Si₃N₄(0001)", "r²SCAN+rVV10": -6.61, "HSE06-D3(BJ)": -6.96, "rev-vdW-DF2": -6.03, "RPBE": -2.69}], "agreement": {"margin": 0.03, "all methods but RPBE and ωB97M-V on a cluster": {"on_each_member's_sign": {"agree": 7, "disagree": 0}, "on_each_pair's_order": {"agree": 20, "disagree": 1}}, "all methods": {"on_each_member's_sign": {"agree": 4, "disagree": 3}, "on_each_pair's_order": {"agree": 18, "disagree": 3}}, "HSE06-D3(BJ) against r²SCAN+rVV10": {"on_each_member's_sign": {"agree": 7, "disagree": 0}, "on_each_pair's_order": {"agree": 20, "disagree": 1}, "mean_difference": -0.183, "mean_absolute_difference_as_percent_of_the_mean_size": 6.2, "mean_absolute_difference_in_changes_between_members_as_percent_of_their_mean_size": 6.6}, "rev-vdW-DF2 against r²SCAN+rVV10": {"on_each_member's_sign": {"agree": 7, "disagree": 0}, "on_each_pair's_order": {"agree": 20, "disagree": 1}, "mean_difference": 0.431, "mean_absolute_difference_as_percent_of_the_mean_size": 12.3, "mean_absolute_difference_in_changes_between_members_as_percent_of_their_mean_size": 8.9}, "RPBE against r²SCAN+rVV10": {"on_each_member's_sign": {"agree": 4, "disagree": 3}, "on_each_pair's_order": {"agree": 18, "disagree": 3}, "mean_difference": 3.07, "mean_absolute_difference_as_percent_of_the_mean_size": 87.2, "mean_absolute_difference_in_changes_between_members_as_percent_of_their_mean_size": 43.8}}}, {"quantity": "the reaction energy, in eV"}]}